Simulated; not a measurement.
{"formula": "Mg3Al14O24", "space_group": "Cm", "property": "Seebeck coefficient against doping and temperature", "of": {"carriers": "holes"}, "method": {"name": "Boltzmann equation at a constant relaxation time, on r²SCAN's bands with spin–orbit coupling", "program": "The DFT code and BoltzTraP2 26.3.1", "known_error": "In our only tests with gaps over 1 eV in r²SCAN, on three oxides and TiCoSb, whose gaps reach 2.2 eV, it fell short of all 14 measured coefficients, typically by a third. Our checks add no k-points between the lines that a note describes, so a value can occasionally be off by several times what they show, above all where many bands cross near an edge, as in a supercell."}, "notes": ["Each mass is that of one parabolic band with as many holes and the same conductivity or Seebeck coefficient.", "While one sign of carrier conducts, the coefficient depends on how the relaxation time changes with energy, and not on its length. The second set of values has scattering in proportion to the density of states, which in doped crystals missed measurements by more, nearly always falling short, and sometimes had the wrong sign.", "The highest power factor is sought among the dopings of 10¹⁷ to 10²¹ per cm³ that give the coefficient the carriers' own sign, and leave the Fermi level within 0.5 eV of the gap.", "Doping only moves the Fermi level in the static crystal's bands, which is crude at 10²¹ per cm³. Phonon drag and polarons are left out, and whether the crystal can be so doped or so heated isn't calculated.", "The remaining notes are on the crystal's structure and ground state.", "The gap in r²SCAN is typically 20 to 30% too narrow, by our tests."], "caution": "Some of these results are doubtful; see the notes after them.", "values": {"net_doping_per_cm3": [1e+18, 1e+19, 1e+20, 1e+21], "seebeck_coefficient_microvolt_per_K": {"300 K": [726, 528, 329, 124], "600 K": [745, 547, 347, 136], "900 K": [757, 559, 359, 152]}, "seebeck_coefficient_with_scattering_by_density_of_states_microvolt_per_K": {"300 K": [742, 543, 345, 142], "600 K": [757, 558, 359, 148], "900 K": [768, 569, 370, 162]}, "seebeck_coefficient_by_axis_microvolt_per_K": {"best conducting": {"300 K": [736, 537, 338, 130], "600 K": [748, 550, 350, 138], "900 K": [758, 560, 360, 152]}, "second": {"300 K": [662, 463, 263, 42], "600 K": [697, 498, 299, 89], "900 K": [721, 522, 323, 118]}, "third": {"300 K": [742, 543, 346, 158], "600 K": [786, 588, 389, 184], "900 K": [803, 605, 406, 201]}}, "conductivity_over_relaxation_time_1e18_per_ohm_m_s": {"300 K": [0.0022, 0.022, 0.22, 2.0], "600 K": [0.0016, 0.016, 0.16, 1.4], "900 K": [0.0013, 0.013, 0.13, 1.1]}, "conductivity_over_relaxation_time_by_axis_1e18_per_ohm_m_s": {"best conducting": {"300 K": [0.0058, 0.058, 0.58, 5.4], "600 K": [0.0044, 0.044, 0.44, 3.9], "900 K": [0.0035, 0.035, 0.34, 3.0]}, "second": {"300 K": [0.00083, 0.0083, 0.079, 0.46], "600 K": [0.00038, 0.0038, 0.037, 0.25], "900 K": [0.00024, 0.0024, 0.024, 0.18]}, "third": {"300 K": [0.00011, 0.0011, 0.011, 0.097], "600 K": [0.0001, 0.001, 0.01, 0.1], "900 K": [9.5e-05, 0.00095, 0.0095, 0.093]}}, "fermi_level_below_the_valence_band_top_eV": {"300 K": [-0.18, -0.12, -0.05, 0.02], "600 K": [-0.38, -0.26, -0.14, -0.01], "900 K": [-0.6, -0.42, -0.24, -0.04]}, "conductivity_mass_in_electron_masses": {"300 K": [13, 13, 13, 14], "600 K": [17, 17, 17, 20], "900 K": [22, 22, 22, 26]}, "seebeck_mass_in_electron_masses": {"300 K": [6.1, 6.1, 6.0, 4.7], "600 K": [3.5, 3.5, 3.4, 2.7], "900 K": [2.6, 2.6, 2.5, 2.1]}, "highest_power_factor_over_relaxation_time_1e10_W_per_m_K2_s": {"300 K": 3.7, "600 K": 3.2, "900 K": 2.8}, "doping_at_that_power_factor_per_cm3": {"300 K": 5e+20, "600 K": 5e+20, "900 K": 6e+20}, "seebeck_coefficient_at_that_power_factor_microvolt_per_K": {"300 K": 191, "600 K": 200, "900 K": 202}, "gap_of_these_bands_eV": 5.4}, "structure": {"cell": {"a": 18.573, "b": 5.679, "c": 8.019, "beta": 114.62}, "sites": [["Mg", "2a", 0, 0, 0], ["Mg", "2a", 0.1724, 0, 0.4174], ["Mg", "2a", 0.5067, 0, 0.755], ["Al", "2a", 0.0913, 0, 0.7106], ["Al", "2a", 0.3333, 0, 0.3383], ["Al", "2a", 0.4166, 0, 0.0467], ["Al", "2a", 0.588, 0, 0.2076], ["Al", "2a", 0.668, 0, 0.672], ["Al", "2a", 0.752, 0, 0.3736], ["Al", "2a", 0.8396, 0, 0.0851], ["Al", "2a", 0.9195, 0, 0.5448], ["Al", "4b", 0.004, 0.2481, 0.3804], ["Al", "4b", 0.1732, 0.2453, 0.0374], ["Al", "4b", 0.3337, 0.242, 0.7231], ["O", "2a", 0.0773, 0, 0.462], ["O", "2a", 0.0963, 0, 0.953], ["O", "2a", 0.2467, 0, 0.1356], ["O", "2a", 0.2669, 0, 0.6333], ["O", "2a", 0.4134, 0, 0.8079], ["O", "2a", 0.4235, 0, 0.2989], ["O", "2a", 0.5816, 0, 0.4526], ["O", "2a", 0.5979, 0, 0.9872], ["O", "2a", 0.7517, 0, 0.1263], ["O", "2a", 0.7557, 0, 0.6238], ["O", "2a", 0.9064, 0, 0.7604], ["O", "2a", 0.9242, 0, 0.3048], ["O", "4b", 0.0005, 0.2216, 0.608], ["O", "4b", 0.0052, 0.2798, 0.151], ["O", "4b", 0.1614, 0.2519, 0.7937], ["O", "4b", 0.1711, 0.2807, 0.279], ["O", "4b", 0.3358, 0.2706, 0.4615], ["O", "4b", 0.3471, 0.2528, 0.9654]], "relaxed_in": "r²SCAN", "starting_structure": "a calculated one from the Materials Project"}, "ground_state": {"method": "r²SCAN", "program": "dft", "energy_above_hull_meV_per_atom": 21, "magnetic_order": "none"}, "notes_on_the_results": {"notes": ["The holes are so heavy that they may hop rather than move in bands, which the calculation assumes.", "The bands have a gap of 5.40 eV, against a gap of 5.40 eV without spin–orbit coupling.", "Within 0.3 eV of their top, the valence bands have maxima at the zone-boundary point k = (0.5, 0.5, −0.5) (one valley). Here k is in the reciprocal axes of the conventional cell. Valleys with a barrier of under 15 meV between them count as one. Where two bands cross, the interpolation can make the crossing look like a valley.", "The sums count the calculated bands' states within 1.2 eV of the band edges, with BoltzTraP2's limit on the Fermi function's argument (fd._FD_XMAX) set to 60. For the second set, our script finds the mean squared velocity at each energy in bins of 0.005 meV, on up to eight randomly shifted k-meshes.", "BoltzTraP2 interpolated the bands from 430 k-points that symmetry leaves distinct, and misses further points near the edges by about 1 meV. The crystal's lattice planes lie up to 8.4 Å apart, so each k-point near a band edge was put on a line of 16 across the zone, at right angles to those planes. As a check, the sums were repeated with lines of half as many, and with a Fourier series that is smoother from one line to the next, each time with other random shifts. That changes the given tables of Seebeck coefficients and conductivities by 2% or less, with a coefficient's size taken as at least 86 μV/K and at most 500.", "The values without an axis are for grains of all orientations side by side. In so low a symmetry the axes are the conductivity's principal ones, which are found anew at each doping and temperature. It can conduct under 5% as well along the third as it does at best, so the coefficient there is of little use."]}, "run_times": {"this_property": ["r²SCAN+SOC single point with band energies, 3 runs (41 atoms, 24 k-points): from 60 s (bands at 36 k-points) to 1.7 min (bands at 80 k-points) on 16 vCPUs (AMD EPYC), summing to 3.7 min.", "r²SCAN+SOC single point with band energies, 2 runs (41 atoms, 24 k-points, bands at 160 k-points): 4.0 to 7.5 min each on 16 vCPUs (Intel Xeon).", "BoltzTraP2, band interpolation and Boltzmann transport, 3 runs (41 atoms, 20 bands): from 37 s (430 irreducible k-points) to 61 s (296 irreducible k-points) on 4 vCPUs, summing to 2.6 min.", "BoltzTraP2, band interpolation and search for valleys (41 atoms, 20 bands, 116 irreducible k-points): 2 s on 4 vCPUs (AMD EPYC).", "Together these used 4.3 vCPU-hours."]}}